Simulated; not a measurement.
{"formula": "Co(O2)F4", "space_group": "P-1", "property": "electric field gradients and quadrupole couplings", "method": {"name": "r²SCAN+U+rVV10 (U = 2.3 eV on Co)", "program": "dft", "known_error": "In our tests on 74 crystals, none a known magnet or with a U, 83 quadrupole couplings lay typically 10% from the measured ones, but small ones can be far off, and in four salts with nearly degenerate d orbitals Fe's Mössbauer splittings were mostly 1.6 to 3 times too large."}, "notes": ["The gradients are for atoms at rest. Vzz is the tensor's principal value of largest size. A coupling is the size of eQVzz/h, for the isotope's tabulated quadrupole moment Q (Stone, IAEA, INDC(NDS)-0833, 2021). A site's number counts its element's sites in the structure's order.", "The gradients are those of the magnetic state, whose order, uneven filling of the orbitals or slight distortion can give a site a gradient or an asymmetry that the structure's symmetry forbids. Where it makes a site's atoms differ, the largest is given. An NQR line leaves out the hyperfine field of that order, which would split it.", "The remaining notes are on the crystal's structure and ground state.", "r²SCAN+U+rVV10 can choose the wrong magnetic order, or give one to a crystal that really has none."], "caution": "Some of these results are doubtful; see the notes after them.", "values": {"sites": {"Co": {"Vzz_1e21_V_per_m2": 14.0, "asymmetry": 0.18, "Vzz_axis": "towards a neighbouring F", "isotope": "59Co", "quadrupole_coupling_size_MHz": 142, "highest_NQR_line_MHz": 30.4}, "O": {"Vzz_1e21_V_per_m2": -12.5, "asymmetry": 0.42, "isotope": "17O", "quadrupole_coupling_size_MHz": 7.76, "highest_NQR_line_MHz": 2.25}, "F1": {"Vzz_1e21_V_per_m2": 14.7, "asymmetry": 0.03}, "F2": {"Vzz_1e21_V_per_m2": -9.33, "asymmetry": 0.77}}}, "structure": {"cell": {"a": 3.004, "b": 4.834, "c": 6.182, "alpha": 90.49, "beta": 96.51, "gamma": 104.91}, "sites": [["Co", "1a", 0, 0, 0], ["O", "2i", 0.4122, 0.3828, 0.4696], ["F", "2i", 0.0024, 0.1494, 0.7422], ["F", "2i", 0.3746, 0.7539, 0.9088]], "relaxed_in": "r²SCAN+U+rVV10 (U = 2.3 eV on Co)", "starting_structure": "a calculated one from the Alexandria database"}, "ground_state": {"method": "r²SCAN+U+rVV10", "program": "dft", "energy_above_hull_meV_per_atom": 0, "magnetic_order": "antiferromagnetic", "kind_of_order_is_decided_in_this_method": false}, "notes_on_the_results": {"notes": ["By Löwdin's projections, Co's d orbitals hold 6.72 electrons, and dxy + dx²−y² − (dxz + dyz)/2 − dz² is +0.75, with z along the axis of Vzz. These counts move charge from anions to cations, so they compare only between sites with like neighbours, and to about 0.03 electron. A positive imbalance makes Vzz more positive, but uneven p orbitals, which aren't counted, often outweigh it.", "At O, F1 and F2, a coarser mesh of k-points may change the gradient by up to a quarter, or by 0.04 × 10²¹ V/m² where it is small.", "The remaining notes are on the crystal's structure and ground state.", "The magnetic order is undecided, since the lowest states are too close to rank with confidence.", "The electrons with a U may settle in several states, and this is the lowest that a search found in this cell.", "The crystal's O₂ or O₃ groups have unpaired electrons, which r²SCAN+U+rVV10 spreads into a band. The superoxides of K, Rb and Cs are really insulators (Kováčik et al., 2012, arXiv:1206.1423), and this crystal may well be one too."]}, "run_times": {"this_property": ["r²SCAN+U+rVV10 single point with electric field gradients, 2 runs (14 atoms, spin-polarised): 55 s (540 k-points) and 76 s (1,170 k-points) on 16 vCPUs (AMD EPYC).", "r²SCAN+U+rVV10 single point (14 atoms, 720 k-points, spin-polarised): 69 s on 16 vCPUs (AMD EPYC).", "Together these used 53 vCPU-minutes."]}}